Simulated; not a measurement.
{"property": "formation energy and charge levels of a defect in a 2D semiconductor or insulator", "host": "monolayer GeS (puckered)", "formula": "GeS", "defect": "Si on a site of Ge", "symbol": "Si_Ge", "series": ["Atoms on a site of Ge, in monolayer GeS, with what is put in changing", "Monolayers with Si on the site of a cation, with the host changing"], "method": "Plane-wave PAW DFT in our DFT code, on a free-standing monolayer that repeats only in its plane, with no symmetry and no vibrations. r²SCAN+rVV10 made 93 rough relaxations in a cell of 48 sites at one k-point, from different sites, remade bonds, random moves and net spins, and from the lowest neutral shapes among 120 relaxations in the learned potential PET-MAD and in another. r²SCAN+rVV10 relaxed the lowest few at each charge in the main cell of 100 sites at Γ, and HSE06, which has no dispersion here, relaxed the lowest few of those, and each charge's shape at the next. r²SCAN+rVV10 also tried HSE06's lowest. rev-vdW-DF2 relaxed only r²SCAN+rVV10's lowest, or failing that HSE06's. Each of these three functionals has its own lattice, which is held. Forces were brought under 0.025 eV/Å. The charges from −2 to +2 were tried. The screened hybrid is a single point on HSE06's structure. It is r²SCAN with a share of exact exchange that follows the sheet's calculated screening, from 12% at short range to 100% at long range. Spin–orbit coupling is only in the values that name it, which are single points with any moment along the normal. Each listed charge's lowest state in the main cell was tested by our DFT code's search for lower electronic states. A charged cell is corrected to a lone defect by our own form of the dielectric-slab correction (after Komsa and others, Phys. Rev. X 4, 031044), with r²SCAN+rVV10's static polarisabilities and the far atoms' potentials. VASP 6.6.1 repeated r²SCAN+rVV10's structures as single points.", "lab_check_and_known_error": "This kind missed its lab check for levels, sites and ionisation energies, and passed it for the type of doping. The levels were measured by tunnelling in Mo and W dichalcogenides on substrates, while these sheets are free, and are themselves uncertain by 0.1 to 0.35 eV. With spin–orbit shifts added, HSE06's one-electron levels missed 21 measured depths by 0.30 eV on average (14% of the gap, against a mark of 10%), mostly by being shallower, and ordered 87% of clearly different pairs rightly. Its charge transition levels missed 12 by 0.29 eV (15%), the screened hybrid's by 0.27 (14%), and both ordered only 55% rightly. HSE06 had the measured type of doping in 24 of 26 cases, and the site, shape or spin in 10 of 14, some of them measured on thicker crystals, and two hosts' ionisation energies missed by 3% on average. Before doubtful measurements were set aside those were 25 of 29, 10 of 15 and, for three hosts, 6%. No formation energy was checked against a measurement. In r²SCAN+rVV10, and mostly in Mo and W dichalcogenides, a cell about twice as large moved formation energies and levels by 0.02 eV on average (under 1% of the mean energy or gap), though a shallow carrier's can move by 0.2. In that functional VASP repeated 49 formation energies to 0.02 eV on average (0.7% of their mean size), and 99 levels to under 0.01 eV (0.3% of the gap). In 59 cases from across this kind, a search with three times the starts found an HSE06 state that was over 0.1 eV lower (4% of a typical gap) at 10 of 195 charges, by up to 0.85 eV, though at none in a Mo or W dichalcogenide.", "definitions": "A defect counts as named while its guests stay near their sites and no other atom leaves its own by most of a bond. Other defects of the same atoms, such as swaps, weren't searched in full. Charge transition levels are thermodynamic, between the lowest shapes and spins found at each charge, and include the weakly screened energy of charging a sheet in vacuum. Of the band gaps, only the screened hybrid's and G₀W₀'s have that energy too, so a level just beyond another method's edge (a negative depth) can be inside a free sheet's gap. The screened hybrid's depths can be a few tenths of an eV too large, as its gap is mostly wider than G₀W₀'s and lacks spin–orbit coupling. A substrate or a dielectric would narrow the gap, and make donors and acceptors shallower. A carrier spreads over the cell if its mean weight on the outer half of the atoms is over 60% of that on all. A charge that is only such a carrier isn't counted, and a method that doesn't hold a charge has no value for its levels. A defect that is positive at mid-gap acts as a donor, and one that is negative as an acceptor, while a neutral one may still be a deep trap. There two charges are given where a level lies within 0.1 eV, and a neutral defect's spread carrier counts as given up. The screening length is 2π times the in-plane polarisability. One-electron levels are Kohn–Sham eigenvalues above that method's valence band, aligned by the far atoms with no charge correction. They're among the ten bands on either side of the last filled one, less those that spread over the cell. Without spin or spin–orbit coupling each holds two electrons. HSE06's solid reservoirs have r²SCAN+rVV10's cells, which are scaled to its own minimum unless they hold layers, chains or molecules. In a limit that is rich in one of the host's elements, the monolayer sets the other's, and no further compound is considered. A method in which the monolayer is unstable against its elements has no such limits. Heights count from the bent sheet, and nearest atoms are in Å from the defect's middle, with z along the normal. Moments are Hirshfeld's. A small v is a vacancy.", "notes": ["Si_Ge(+2) is counted, in r²SCAN+rVV10 and the runs that start from it, with another shape. There: One Si lies 0.90 Å inwards and 0.34 Å sideways from a site of Ge, with 3 S at 2.06 Å. The sheet bends by 0.2 Å across the cell.", "Si_Ge(+2) ended with another shape in rev-vdW-DF2 than it started with.", "Si_Ge(-2) fits the model of its charge poorly, so its correction is less sure.", "At the charge -2 the atoms ended as another defect than HSE06's, or didn't settle, in rev-vdW-DF2, so those values are left out.", "In the screened hybrid the charge -1 is stable over less than 0.15 eV, which is within the method's error.", "In the screened hybrid the charge -2 is stable over less than 0.15 eV, which is within the method's error."], "host_values": {"lattice_constants_Å": {"HSE06": [3.543, 4.653], "r²SCAN+rVV10": [3.533, 4.606], "rev-vdW-DF2": [3.67, 4.376]}, "bonds_in_HSE06_Å": {"Ge–S": [2.4, 2.41]}, "band_gap_eV": {"HSE06": 2.46, "screened hybrid": 3.46, "r²SCAN+rVV10": 1.98, "rev-vdW-DF2": 1.65, "r²SCAN+rVV10 with spin–orbit coupling": 1.96, "G₀W₀ from r²SCAN, on HSE06's structure": 3.44}, "valence_band_from_the_vacuum_eV": {"HSE06": -5.59, "screened hybrid": -6.14, "r²SCAN+rVV10": -5.34, "rev-vdW-DF2": -5.16, "r²SCAN+rVV10 with spin–orbit coupling": -5.34}, "static_screening_length_in_r²SCAN+rVV10_Å": 34.8, "carriers_trapped_by_the_perfect_sheet": {"about": "In the same cells and methods, the sheet with no defect was searched for a pair of holes or of electrons that traps itself, from joined atoms and broken bonds, and in HSE06 for a single carrier, from a few distortions. A positive depth means that they are lower trapped than in the band, and a negative one that the state is metastable. No barrier to trapping was calculated, and none of this was checked against a measurement.", "states": [{"carriers": "an electron", "structure_in_HSE06": "No bond is made or broken. The sheet bends by 0.1 Å across the cell. The largest moment is 0.28 μB, on Ge.", "transition": "(0/-1)", "below_the_conduction_band_eV": {"HSE06": -0.33, "screened hybrid": 0.19}}, {"carriers": "two electrons", "structure_in_HSE06": "One S lies 0.87 Å outwards and 0.64 Å sideways from a site of S, with 2 Ge at 2.31 Å. From it, that site's other neighbours are 1 Ge at 3.06 Å. Of the host's atoms, these have drawn apart: Ge–S from 2.41 to 3.12 Å and Ge–S from 2.41 to 3.13 Å. The sheet bends by 0.4 Å across the cell.", "transition": "(0/-2)", "below_the_conduction_band_eV": {"HSE06": -0.29, "screened hybrid": 0.2, "r²SCAN+rVV10": -0.5}}, {"carriers": "a hole", "structure_in_HSE06": "No bond is made or broken. The sheet bends by 0.2 Å across the cell. The largest moment is 0.40 μB, on Ge.", "transition": "(+1/0)", "above_the_valence_band_eV": {"HSE06": -0.45, "screened hybrid": 0.01}}, {"carriers": "two holes", "structure_in_HSE06": "One S lies 0.40 Å outwards and 1.13 Å sideways from a site of S, with 3 Ge at 2.27, 2.50 and 2.58 Å. From it, that site's other neighbours are 1 Ge at 4.03 Å. The sheet bends by 0.5 Å across the cell.", "transition": "(+2/0)", "above_the_valence_band_eV": {"HSE06": -0.61, "screened hybrid": -0.24, "r²SCAN+rVV10": -0.97}}]}, "formation_energy_eV_per_formula_unit": {"HSE06": -0.44, "r²SCAN+rVV10": -0.32, "rev-vdW-DF2": -0.46}}, "formation_energy_when_neutral_eV": {"from diamond-structure Si and diamond-structure Ge": {"HSE06": 0.25, "r²SCAN+rVV10": 0.3, "rev-vdW-DF2": 0.55, "r²SCAN+rVV10 in VASP": 0.28}, "on the two limits": "They are lower bounds, since a guest's own compounds with the host's elements may form first, which can raise them by several eV.", "Ge-rich, with Si from diamond-structure Si": {"HSE06": 0.25, "r²SCAN+rVV10": 0.3, "rev-vdW-DF2": 0.55}, "S-rich, with Si from diamond-structure Si": {"HSE06": -0.19, "r²SCAN+rVV10": -0.02, "rev-vdW-DF2": 0.09}}, "charge_with_the_Fermi_level_at_mid_gap": {"HSE06": "0", "screened hybrid": "0", "r²SCAN+rVV10": "0", "rev-vdW-DF2": "0"}, "charges_stable_within_the_gap": {"HSE06": [1, 0], "screened hybrid": [1, 0, -1, -2]}, "charge_transition_levels": [{"transition": "(+2/+1)", "from_the_vacuum_eV": {"HSE06": -6.24, "screened hybrid": -6.52, "r²SCAN+rVV10": -6.42, "rev-vdW-DF2": -5.44, "r²SCAN+rVV10 with spin–orbit coupling": -6.42, "r²SCAN+rVV10 in VASP": -6.42}, "above_the_valence_band_eV": {"HSE06": -0.65, "screened hybrid": -0.38, "r²SCAN+rVV10": -1.08, "rev-vdW-DF2": -0.28, "r²SCAN+rVV10 with spin–orbit coupling": -1.08}, "below_the_conduction_band_eV": {"HSE06": 3.11, "screened hybrid": 3.84, "r²SCAN+rVV10": 3.06, "rev-vdW-DF2": 1.93, "r²SCAN+rVV10 with spin–orbit coupling": 3.04}, "notes_on_the_results": {"caution": ["In HSE06 and the screened hybrid the perfect sheet's own level for trapped holes is deeper than this one or within 0.2 eV of it, so in this step the defect holds them little better, if at all. At the charge +2, r²SCAN+rVV10 has another shape or spin than HSE06, and rev-vdW-DF2 starts from that."]}}, {"transition": "(+1/0)", "from_the_vacuum_eV": {"HSE06": -5.44, "screened hybrid": -5.42, "r²SCAN+rVV10": -5.39, "rev-vdW-DF2": -5.08, "r²SCAN+rVV10 with spin–orbit coupling": -5.39, "r²SCAN+rVV10 in VASP": -5.4}, "above_the_valence_band_eV": {"HSE06": 0.16, "screened hybrid": 0.72, "r²SCAN+rVV10": -0.06, "rev-vdW-DF2": 0.08, "r²SCAN+rVV10 with spin–orbit coupling": -0.06}, "below_the_conduction_band_eV": {"HSE06": 2.3, "screened hybrid": 2.74, "r²SCAN+rVV10": 2.04, "rev-vdW-DF2": 1.58, "r²SCAN+rVV10 with spin–orbit coupling": 2.01}}, {"transition": "(0/-1)", "caution": "Some of these results are doubtful; see the notes after them.", "from_the_vacuum_eV": {"HSE06": -3.04, "screened hybrid": -3.13, "r²SCAN+rVV10": -3.08, "r²SCAN+rVV10 with spin–orbit coupling": -3.09, "r²SCAN+rVV10 in VASP": -3.09}, "above_the_valence_band_eV": {"HSE06": 2.56, "screened hybrid": 3.01, "r²SCAN+rVV10": 2.25, "r²SCAN+rVV10 with spin–orbit coupling": 2.25}, "below_the_conduction_band_eV": {"HSE06": -0.1, "screened hybrid": 0.45, "r²SCAN+rVV10": -0.27, "r²SCAN+rVV10 with spin–orbit coupling": -0.29}, "notes_on_the_results": {"caution": ["In HSE06 the perfect sheet's own level for trapped electrons is deeper than this one or within 0.2 eV of it, so in this step the defect holds them little better, if at all. In HSE06 the charge -1 is never the lowest (negative U)."]}}, {"transition": "(-1/-2)", "caution": "Some of these results are doubtful; see the notes after them.", "from_the_vacuum_eV": {"HSE06": -3.05, "screened hybrid": -3.06, "r²SCAN+rVV10": -3.02, "r²SCAN+rVV10 with spin–orbit coupling": -3.02, "r²SCAN+rVV10 in VASP": -3.02}, "above_the_valence_band_eV": {"HSE06": 2.54, "screened hybrid": 3.09, "r²SCAN+rVV10": 2.32, "r²SCAN+rVV10 with spin–orbit coupling": 2.32}, "below_the_conduction_band_eV": {"HSE06": -0.08, "screened hybrid": 0.37, "r²SCAN+rVV10": -0.34, "r²SCAN+rVV10 with spin–orbit coupling": -0.36}, "notes_on_the_results": {"caution": ["In the screened hybrid the perfect sheet's own level for trapped electrons is deeper than this one or within 0.2 eV of it, so in this step the defect holds them little better, if at all. In HSE06 the charge -1 is never the lowest (negative U)."]}}, {"transition": "(0/-2)", "from_the_vacuum_eV": {"HSE06": -3.04, "screened hybrid": -3.09, "r²SCAN+rVV10": -3.05, "r²SCAN+rVV10 with spin–orbit coupling": -3.05, "r²SCAN+rVV10 in VASP": -3.06}, "above_the_valence_band_eV": {"HSE06": 2.55, "screened hybrid": 3.05, "r²SCAN+rVV10": 2.28, "r²SCAN+rVV10 with spin–orbit coupling": 2.28}, "below_the_conduction_band_eV": {"HSE06": -0.09, "screened hybrid": 0.41, "r²SCAN+rVV10": -0.3, "r²SCAN+rVV10 with spin–orbit coupling": -0.33}, "notes_on_the_results": {"caution": ["In HSE06 the perfect sheet's own level for trapped electrons is deeper than this one or within 0.2 eV of it, so in this step the defect holds them little better, if at all."]}}], "agreement_of_the_methods": "HSE06, r²SCAN+rVV10 and rev-vdW-DF2 agree on the sign of the formation energy from the elements, and span 0.30 eV, or 55% of the largest. HSE06, screened hybrid, r²SCAN+rVV10 and rev-vdW-DF2 agree on its charge at mid-gap. From the vacuum, the 4 functionals' (+2/+1) levels span 1.08 eV, or 44% of HSE06's gap. From the vacuum, the 4 functionals' (+1/0) levels span 0.36 eV, or 15% of HSE06's gap. From the vacuum, the 3 functionals' (0/-1) levels span 0.09 eV, or 4% of HSE06's gap. From the vacuum, the 3 functionals' (-1/-2) levels span 0.04 eV, or 2% of HSE06's gap. From the vacuum, the 3 functionals' (0/-2) levels span 0.05 eV, or 2% of HSE06's gap.", "states": [{"charge": 2, "method": "HSE06", "net_spin_μB": 0, "structure": "One Ge lies 0.98 Å inwards and 0.66 Å sideways from a site of Ge, with 2 S at 2.22 and 2.31 Å, 1 Si at 2.44 Å and 1 Ge at 2.49 Å. One S lies 1.12 Å outwards and 1.21 Å sideways from a site of S, with 1 Si at 2.05 Å and 1 Ge at 2.46 Å. One Si lies 0.81 Å inwards and 0.79 Å sideways from a site of Ge, with 3 S at 2.05, 2.13 and 2.15 Å and 1 Ge at 2.44 Å. The sheet bends by 0.5 Å across the cell.", "Bader_charges_e": ["Ge +0.65", "S -1.17", "Si +2.39"], "one_electron_levels_in_the_gap_eV": {"HSE06": ["1.61: empty, 57% on Ge, 38% on S, 5% on Si", "2.27: empty, 60% on Ge, 37% on S", "2.32: empty, 61% on Ge, 36% on S"], "r²SCAN+rVV10 with spin–orbit coupling": ["0.80 (×2): empty", "1.65 (×2): empty", "1.84 (×2): empty"]}, "charge_correction_eV": 2.56, "nearest_atoms": ["Ge 0.20 -1.46 -0.52", "S 0.28 0.85 2.09", "Si -0.78 0.59 0.36", "S 2.23 -2.32 -0.85", "S -0.97 2.03 -1.20", "S -2.69 -0.38 0.61", "S -1.16 -2.77 -1.84", "Ge 2.49 1.84 1.67", "Ge -0.95 -3.44 0.48", "S 2.41 2.11 -0.71", "S 4.09 -0.10 1.33", "S -2.81 4.29 1.01", "Ge -4.53 1.39 1.13", "Ge -3.00 -1.05 -1.77", "Ge 2.35 -3.43 1.37", "Ge 4.12 -0.58 -0.98", "S 0.70 4.45 1.08"], "next_states_found": [{"higher_by_eV": {"HSE06": 0.04}, "net_spin_μB": 0, "structure": "One Si lies 0.95 Å inwards and 0.36 Å sideways from a site of Ge, with 3 S at 2.05 Å. The sheet bends by 0.3 Å across the cell."}]}, {"charge": 1, "method": "HSE06", "net_spin_μB": 1, "structure": "One Si lies 0.51 Å inwards and 0.12 Å sideways from a site of Ge, with 3 S at 2.15 Å. The sheet bends by 0.2 Å across the cell.", "largest_moments_μB": ["Si 0.55", "S 0.11", "S 0.08", "S 0.08"], "Bader_charges_e": ["Si +1.96"], "one_electron_levels_in_the_gap_eV": {"HSE06": ["1.43: down, empty, 46% on Si, 38% on S, 16% on Ge"], "r²SCAN+rVV10 with spin–orbit coupling": ["0.99: empty"]}, "charge_correction_eV": 0.66, "nearest_atoms": ["Si 0.00 0.00 0.64", "S 0.00 0.90 -1.31", "S -1.71 -1.30 0.82", "S 1.70 -1.30 0.82", "S 1.76 3.11 0.88", "S -1.76 3.11 0.88", "Ge -1.78 -2.27 -1.49", "Ge 1.78 -2.27 -1.49", "Ge -3.57 0.33 1.14", "Ge 3.57 0.33 1.13"], "next_states_found": [{"higher_by_eV": {"HSE06": 0.09}, "net_spin_μB": 1, "structure": "One S lies 0.87 Å outwards and 0.86 Å sideways from a site of S, with 1 Si at 2.06 Å and 1 Ge at 2.42 Å. From it, that site's other neighbours are 1 Ge at 3.72 Å. One Si lies 1.08 Å inwards and 0.93 Å sideways from a site of Ge, with 3 S at 2.06, 2.15 and 2.17 Å and 1 Ge at 2.53 Å. Those two sites are 2.41 Å apart. The sheet bends by 0.3 Å across the cell."}, {"higher_by_eV": {"HSE06": 0.39}, "net_spin_μB": 1, "structure": "One Ge lies 1.13 Å inwards and 0.62 Å sideways from a site of Ge, with 2 S at 2.25 and 2.28 Å, 1 Si at 2.44 Å and 1 Ge at 2.80 Å. One S lies 0.81 Å beyond the sheet's outer plane of atoms, with 1 Si at 2.06 Å and 1 Ge at 2.42 Å. One Si lies 0.86 Å inwards and 0.81 Å sideways from a site of Ge, with 3 S at 2.06, 2.14 and 2.17 Å and 1 Ge at 2.44 Å. A site of S is empty. The sheet bends by 0.3 Å across the cell."}]}, {"charge": 0, "method": "HSE06", "net_spin_μB": 0, "structure": "One S lies 0.97 Å outwards and 0.92 Å sideways from a site of S, with 1 Si at 2.09 Å and 1 Ge at 2.36 Å. From it, that site's other neighbours are 1 Ge at 4.07 Å. One Si lies 0.79 Å inwards and 1.37 Å sideways from a site of S, with 3 S at 2.09 and 2.22 (×2) Å and 1 Ge at 2.55 Å. A site of Ge is empty, and around it S–S is 3.44 Å, against 3.54 Å in the perfect sheet. Those two sites are 2.41 Å apart. The sheet bends by 0.3 Å across the cell.", "Bader_charges_e": ["S -1.17", "Si +1.76"], "one_electron_levels_in_the_gap_eV": {"HSE06": ["0.07: filled, 48% on S, 43% on Ge, 8% on Si"], "r²SCAN+rVV10 with spin–orbit coupling": ["0.05 (×2): filled"]}, "nearest_atoms": ["S 0.55 0.11 1.86", "Si -0.42 -0.19 0.03", "S -2.47 -0.89 0.49", "S -0.84 1.61 -1.20", "Ge 2.65 1.14 1.55", "Ge 0.61 -1.61 -1.82", "S 2.43 -2.87 -0.90", "Ge -4.24 0.79 1.06", "Ge -2.79 -1.76 -1.76", "S 2.58 1.55 -0.82", "Ge 2.44 -3.78 1.32", "S -2.67 3.84 0.98", "S 4.32 -0.72 1.15", "Ge -0.97 -3.79 0.89", "S -1.02 -3.36 -1.48", "S 0.85 3.92 1.02"], "next_states_found": [{"higher_by_eV": {"HSE06": 0.07}, "net_spin_μB": 0, "structure": "One Si lies 0.10 Å inwards and 0.07 Å sideways from a site of Ge, with 3 S at 2.29 Å."}]}, {"charge": -1, "method": "HSE06", "net_spin_μB": 1, "structure": "One S lies 0.89 Å outwards and 0.94 Å sideways from a site of S, with 1 Si at 2.11 Å and 1 Ge at 2.35 Å. From it, that site's other neighbours are 1 Ge at 4.06 Å. One Si lies 1.17 Å inwards and 1.08 Å sideways from a site of Ge, with 3 S at 2.11 and 2.21 (×2) Å and 1 Ge at 2.46 Å. Those two sites are 2.42 Å apart. Of the host's atoms, these have drawn apart: Ge–S from 2.41 to 2.93 Å. The sheet bends by 0.4 Å across the cell.", "largest_moments_μB": ["Ge 0.32", "Ge 0.22", "S 0.08", "S 0.06", "Si 0.06"], "Bader_charges_e": ["S -1.18", "Si +1.73"], "one_electron_levels_in_the_gap_eV": {"HSE06": ["0.08: up, filled, 53% on S, 42% on Ge, 5% on Si", "1.37: up, filled, 61% on Ge, 34% on S, 5% on Si", "0.11: down, filled, 47% on S, 44% on Ge, 9% on Si", "2.30: down, empty, 62% on Ge, 33% on S, 5% on Si"], "r²SCAN+rVV10 with spin–orbit coupling": ["0.08: filled", "0.12: filled", "1.34: filled"]}, "charge_correction_eV": 0.67, "nearest_atoms": ["S 0.54 0.11 1.65", "Si -0.48 -0.16 -0.17", "S -2.50 -0.87 0.38", "S -0.83 1.69 -1.36", "Ge 2.67 1.08 1.37", "Ge 0.33 -1.52 -2.06", "Ge -2.58 -1.74 -1.90", "Ge -4.25 0.77 0.96", "Ge 2.57 -3.78 1.19", "S 4.33 -0.77 0.99", "S -2.65 3.85 0.88", "Ge -0.93 -3.80 0.91", "S 2.60 1.56 -0.99", "S 2.56 -3.11 -1.03", "S -0.99 -3.45 -1.46", "S 0.88 3.92 0.92"]}, {"charge": -2, "method": "HSE06", "net_spin_μB": 0, "structure": "One Ge lies 0.92 Å beyond the sheet's outer plane of atoms, with 1 S at 2.35 Å, 1 Si at 2.50 Å and 1 Ge at 2.64 Å. One Si lies 1.45 Å inwards and 1.18 Å sideways from a site of Ge, with 3 S at 2.11 and 2.24 (×2) Å and 1 Ge at 2.50 Å. A site of Ge is empty, and around it S–S is 3.63, 4.33 and 4.96 Å, against 3.54 Å in the perfect sheet. Those two sites are 3.91 Å apart. Of the host's atoms, these have drawn together: Ge–Ge from 3.54 to 2.63 Å. Of the host's atoms, these have drawn apart: Ge–S from 2.41 to 3.57 Å. The sheet bends by 0.4 Å across the cell.", "Bader_charges_e": ["Ge +0.37", "Si +1.71"], "one_electron_levels_in_the_gap_eV": {"HSE06": ["0.17: filled, 51% on S, 42% on Ge, 6% on Si", "0.75: filled, 64% on Ge, 35% on S"], "r²SCAN+rVV10 with spin–orbit coupling": ["0.07 (×2): filled", "0.19 (×2): filled", "0.72 (×2): filled"]}, "charge_correction_eV": 2.56, "nearest_atoms": ["Ge -0.42 -1.02 -2.49", "Si -0.32 0.34 -0.39", "S 0.99 0.38 1.27", "S -2.35 -0.05 0.45", "S -0.52 2.31 -1.42", "S -0.50 -3.25 -1.76", "S 3.02 -2.59 -1.14", "Ge -2.94 -0.64 -1.79", "Ge -0.49 -3.13 0.53", "Ge 4.74 -1.10 -1.47", "S 3.00 2.23 -1.19", "S 1.26 4.52 0.84", "Ge -4.02 1.64 0.99", "Ge 3.02 1.59 1.13", "S -2.26 4.58 0.90"], "next_states_found": [{"higher_by_eV": {"HSE06": 0.2}, "net_spin_μB": 0, "structure": "One S lies 0.78 Å outwards and 0.94 Å sideways from a site of S, with 1 Si at 2.13 Å and 1 Ge at 2.34 Å. From it, that site's other neighbours are 1 Ge at 4.09 Å. One Si lies 1.29 Å inwards and 1.07 Å sideways from a site of Ge, with 3 S at 2.13, 2.20 and 2.24 Å and 1 Ge at 2.40 Å. Those two sites are 2.41 Å apart. Of the host's atoms, these have drawn together: Ge–Ge from 3.54 to 2.59 Å. Of the host's atoms, these have drawn apart: Ge–S from 2.41 to 3.19 Å and Ge–S from 2.41 to 3.45 Å. The sheet bends by 0.6 Å across the cell."}]}], "lowest_neutral_shapes_of_the_search": [{"method": "r²SCAN+rVV10, roughly, in the small cell", "above_the_lowest_eV": 0.0, "net_spin_μB": 0, "structure": "One S lies 1.00 Å outwards and 0.93 Å sideways from a site of S, with 1 Si at 2.09 Å and 1 Ge at 2.36 Å. From it, that site's other neighbours are 1 Ge at 4.06 Å. One Si lies 0.76 Å inwards and 1.36 Å sideways from a site of S, with 3 S at 2.09 and 2.22 (×2) Å and 1 Ge at 2.54 Å. A site of Ge is empty, and around it S–S is 3.42 Å, against 3.53 Å in the perfect sheet. Those two sites are 2.40 Å apart. The sheet bends by 0.2 Å across the cell."}, {"method": "r²SCAN+rVV10, roughly, in the small cell", "above_the_lowest_eV": 0.01, "net_spin_μB": 0, "structure": "One Si lies 0.08 Å inwards and 0.07 Å sideways from a site of Ge, with 3 S at 2.29 (×2) and 2.31 Å."}, {"method": "r²SCAN+rVV10, roughly, in the small cell", "above_the_lowest_eV": 0.54, "net_spin_μB": 0, "structure": "One Ge lies 1.43 Å inwards and 0.65 Å sideways from a site of Ge, with 2 S at 2.36 Å, 1 Si at 2.42 Å and 2 Ge at 2.73 and 2.80 Å. One S lies 0.79 Å beyond the sheet's outer plane of atoms, bridging two atoms, with 1 Si at 2.08 Å and 1 Ge at 2.39 Å. One Si lies 0.93 Å inwards and 0.87 Å sideways from a site of Ge, with 3 S at 2.08, 2.17 and 2.20 Å and 1 Ge at 2.42 Å. A site of S is empty. The sheet bends by 0.1 Å across the cell."}, {"method": "r²SCAN+rVV10, roughly, in the small cell", "above_the_lowest_eV": 0.6, "net_spin_μB": 0, "structure": "One S lies 0.94 Å outwards and 0.60 Å sideways from a site of S, with 1 Si at 2.15 Å and 1 Ge at 2.47 Å. From it, that site's other neighbours are 1 Ge at 3.01 Å. One Si lies 1.15 Å inwards and 0.20 Å sideways from a site of Ge, with 3 S at 2.15 and 2.23 (×2) Å and 1 Ge at 2.54 Å. Those two sites are 2.40 Å apart. The sheet bends by 0.3 Å across the cell."}], "run_times": ["r²SCAN+rVV10 single point in our DFT code (48 atoms): 17 s on 4 vCPUs (AMD EPYC).", "r²SCAN+rVV10 rough relaxations of the search, up to eight in turn, in our DFT code, 20 runs (48 atoms): 31 to 1,071 s each on 4 vCPUs (AMD EPYC 9755).", "relaxations with a learned potential, and not DFT (48 atoms): 2 s on one shared H100.", "relaxations with the learned potential PET-MAD, and not DFT (48 atoms): 102 s on 16 vCPUs (AMD EPYC).", "r²SCAN+rVV10 single point in our DFT code, 7 runs (100 atoms): 32 to 100 s each on 16 vCPUs (AMD EPYC, AMD EPYC 9755, Intel Xeon, Intel Xeon 6975P-C).", "r²SCAN+rVV10 relaxation in our DFT code, 11 runs (100 atoms): 78 to 394 s each on 16 vCPUs (AMD EPYC 9755, Intel Xeon 6975P-C, Intel Xeon Platinum 8488C).", "HSE06 single point in our DFT code (100 atoms): 12 s on one H200.", "HSE06 relaxation in our DFT code, 18 runs (100 atoms): 13 to 35 s each on one H100.", "HSE06 search for a lower electronic state in our DFT code, 8 runs (100 atoms): 26 to 39 s each on one H100.", "r²SCAN+rVV10 search for a lower electronic state in our DFT code, 7 runs (100 atoms): 143 to 256 s each on 16 vCPUs (AMD EPYC 9755, Intel Xeon 6975P-C).", "screened hybrid single point in our DFT code (100 atoms): 23 s on one H200.", "screened hybrid single point with a search for a lower electronic state in our DFT code, 5 runs (100 atoms): 33 to 80 s each on one H100.", "rev-vdW-DF2 single point in our DFT code (100 atoms): 49 s on 16 vCPUs (Intel Xeon).", "rev-vdW-DF2 relaxation with a search for a lower electronic state in our DFT code, 5 runs (100 atoms): 116 to 275 s each on 16 vCPUs (AMD EPYC 9755, Intel Xeon 6975P-C).", "r²SCAN+rVV10 spin–orbit single point in our DFT code (100 atoms): 9 s on one H200.", "r²SCAN+rVV10 spin–orbit single point with a search for a lower electronic state in our DFT code, 5 runs (100 atoms): 12 to 32 s each on one H100."]}